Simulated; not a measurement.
{"formula": "MgNiCo5O12", "space_group": "P1", "property": "refractive index and optical absorption", "method": {"name": "r²SCAN+U+rVV10 by independent particles, moved to HSE06's gap, without excitons, local fields, phonons or spin–orbit coupling", "program": "dft", "known_error": "In our test on pyrite, in which so large a shift was set by d levels, this method put the edge of absorption over 1 eV too high."}, "notes": ["In a magnet one shift for all transitions is crude, and those within an ion's own shell, which colour many such crystals, are missing. Local fields would lower the index and the absorption most for light polarised perpendicular to its layers. In our tests on four layered semiconductors, that index less the one within the layers was 0.2 to 0.6 too high, so a large birefringence may be half the real one, and a small one many times too small or of the wrong sign.", "The onsets share the error of HSE06's gap. In our tests on 44 magnetic insulators of 3d metals, HSE06 missed the measured gap, mostly an edge of absorption, by 0.7 eV on average, and was usually too wide.", "The remaining notes are on the crystal's structure and ground state.", "In our tests on oxides, the gap in r²SCAN with a U missed measured ones by 0.5 eV on average, and was about as often too wide as too narrow.", "r²SCAN+U+rVV10 can choose the wrong magnetic order, or give one to a crystal that really has none."], "caution": "Some of these results are doubtful; see the notes after them.", "structure": {"cell": {"a": 4.824, "b": 4.824, "c": 9.338, "alpha": 85.01, "beta": 80.09, "gamma": 59.95}, "sites": [["Mg", "1a", -0.0838, 0.165, -0.0031], ["Ni", "1a", 0.3397, 0.1619, 0.7364], ["Co", "1a", 0.1618, 0.4978, 0.2587], ["Co", "1a", 0.4953, 0.8309, 0.2604], ["Co", "1a", 0.6708, 0.4965, 0.735], ["Co", "1a", 0.8223, 0.1647, 0.2784], ["Co", "1a", 1.0064, 0.8262, 0.732], ["O", "1a", 0.1818, 0.1623, 0.1551], ["O", "1a", 0.1369, 0.8237, 0.3643], ["O", "1a", 0.2898, 0.8403, 0.8449], ["O", "1a", 0.3688, 0.4935, 0.6342], ["O", "1a", 0.4523, 0.1605, 0.3645], ["O", "1a", 0.5479, 0.4833, 0.1543], ["O", "1a", 0.7046, 0.8327, 0.6341], ["O", "1a", 0.645, 0.1574, 0.844], ["O", "1a", 0.7909, 0.5087, 0.3656], ["O", "1a", 0.8605, 0.8488, 0.155], ["O", "1a", 1.0442, 0.1593, 0.6341], ["O", "1a", 0.9726, 0.4851, 0.8447]], "relaxed_in": "r²SCAN+U+rVV10 (U = 2.4 eV on Ni and 2.3 eV on Co)", "starting_structure": "a calculated one from the Materials Project"}, "values": {"refractive_index_at_long_wavelengths": 2.68, "electronic_permittivity": 7.2, "refractive_index_at_589_nm": 3.03, "refractive_index_at_589_nm_by_polarisation": {"perpendicular to the ab plane": 2.53, "at 28° from b": 3.24, "at 58° from a": 3.26}, "birefringence_at_long_wavelengths": 0.552, "birefringence_at_589_nm": 0.739, "abbe_number": null, "onset_of_direct_absorption_at_1_per_μm_eV": 2.49, "onset_above_band_gap_eV": 0.07, "onset_of_direct_absorption_at_10_per_μm_eV": 2.7, "direct_absorption_at_589_nm_per_μm": 0, "efficiency_of_an_ideal_solar_cell_0.5_μm_thick_by_direct_absorption_percent": 12.3}, "ground_state": {"method": "r²SCAN+U+rVV10", "program": "dft", "energy_above_hull_meV_per_atom": 139, "magnetic_order": "antiferromagnetic"}, "notes_on_the_results": {"notes": ["The shift to HSE06's gap, of 1.01 eV, is probably set by d or f levels. It would then be false for the other transitions, and this spectrum far from the real one.", "Every transition is moved up by 1.01 eV, which makes the least direct gap 2.48 eV, as in HSE06. The band gap in HSE06 is 2.41 eV, and without phonons nothing is absorbed between the two. The calculated cell, of 38 atoms, is nearly 6 copies of a smaller one, whose bands it folds together, so the least direct gap here may be an indirect gap of that smaller cell.", "The transition across r²SCAN+U+rVV10's least direct gap is weak: its Kane energy 2|p|²/m is 0.05 eV, as a mean over polarisations. The first transition at that point whose mean Kane energy is 1 eV or more lies 2.70 eV higher.", "The polarisations' onsets lie close together: their spread, from where one reaches 1 per μm to where all do, is 0.06 eV.", "Up to 9 eV, the mean ε₂, smoothed by 0.1 eV, has peaks of 9.3 at 4.0 eV and 10 at 5.6 eV.", "The mean index rises by 0.5583 from 656 to 486 nm, for an Abbe number of 3.6, which doesn't count, since the crystal absorbs at or near those wavelengths.", "Sunlight (AM1.5G) offers 7.3 mA/cm² above the band gap of 2.41 eV, of which a film 500 nm thick on a mirror, with no reflection at its front, absorbs 6.3 by direct transitions. With only the radiative loss of a perfect absorber with that gap, a film's efficiency would be 12.3%.", "If this gap lies between the filled and the empty d levels of Ni, HSE06 may overstate it, since in pyrite it sets such levels over 1 eV farther apart than GW does (Zhang and Jiang, 2021, Front. Chem. 9, 747972). The onsets would then be too high, and the index too low.", "The remaining notes are on the crystal's structure and ground state.", "The crystal's relaxation moved far from the starting structure.", "The crystal's structure is within 0.1 Å of space group Cm."]}, "run_times": {"this_property": ["HSE06 single point with band energies (38 atoms, 20 k-points, bands at 8 k-points, spin-polarised): 3.0 min on 16 vCPUs (AMD EPYC).", "r²SCAN+U+rVV10 single point with independent-particle optics (38 atoms, 112 k-points, 56-point k-mesh for the optics, 336 bands, k·p interpolation between the k-points, spin-polarised): 3.6 min on 16 vCPUs (AMD EPYC).", "r²SCAN+U+rVV10 single point with independent-particle optics (38 atoms, 112 k-points, 1 k-point for the optics, 106 empty bands, spin-polarised): 26 min on 16 vCPUs (Intel Xeon).", "Together these used 8.6 vCPU-hours."]}}